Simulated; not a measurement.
{"formula": "VRuPt2", "space_group": "P4/mmm", "property": "magnetic moments under pressure", "method": {"name": "r²SCAN, from cells of slightly less and more volume with the shape and atoms relaxed, at 0 K", "program": "dft", "known_error": "In our tests of r²SCAN on three strongly magnetic metals, the net moment's fall with pressure was within 12% of the measured one in two of them, but three times too small in YFe₂, and in 29 crystals whose d ln m/d ln V was 1 or more, another meta-GGA found no magnetic order in half, and typically differed by a factor of two in the rest."}, "notes": ["The values leave out spin–orbit coupling.", "The remaining notes are on the crystal's structure and ground state.", "r²SCAN can give a metal moments that are too large, or that the real one lacks, and can choose the wrong order."], "structure": {"cell": {"a": 3.794, "c": 3.955}, "sites": [["V", "1a", 0, 0, 0], ["Ru", "1c", 0.5, 0.5, 0], ["Pt", "2e", 0, 0.5, 0.5]], "relaxed_in": "r²SCAN", "starting_structure": "a calculated one from the Alexandria database"}, "values": {"log_moment_slope_with_log_volume": 4.75, "hydrostatic_bulk_modulus_GPa": 265}, "ground_state": {"method": "r²SCAN", "program": "dft", "energy_above_hull_meV_per_atom": 28, "magnetic_order": "ferrimagnetic"}, "notes_on_the_results": {"notes": ["With 2% less and more volume (steps of 0.02 in ln V), and the shape and atoms relaxed, in the same magnetic order, the pressure changes by +5.62 and −5.00 GPa, which is a bulk modulus of 265 GPa. Each 1% of volume changes a by 0.34% and c by 0.32%.", "The integral of the spin density's size, which is 0.52 μB per atom, changes by −8.76% when squeezed and by +10.25% when stretched, so d ln m/d ln V is 4.75. The net moment changes by +0.027 and −0.042 μB per formula unit."]}, "run_times": {"this_property": ["r²SCAN relaxation in a fixed cell, 5 runs (4 atoms, 3,564 k-points, spin-polarised, 1 step): 7 to 22 s each on 16 vCPUs, summing to 68 s."]}}